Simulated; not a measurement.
{"formula": "MoGa12Al6", "space_group": "R-3", "property": "orbital make-up of the electronic states", "method": {"name": "r²SCAN, with Löwdin's projections of the states", "program": "our DFT code", "known_error": "In our tests on 61 crystals, our DFT code and VASP agreed within 0.05 eV on a centre and 1 point on a share nine times in ten, but another choice of orbitals often changes a share by 10 to 60% of itself, and typically moves a centre by 0.1 eV, or by 0.3 for an early metal's d and 0.7 for a metal's p."}, "notes": ["Our DFT code projects the states on free atoms' orbitals, made orthogonal by Löwdin's method, and our own script averages over energy, so counts and shares are approximate.", "A shell's centre is the mean energy of the middle 80% of its filled states, over all its element's atoms, and its marks are the means around their 10% and 90% points. Its count includes its share of the bonds, so a formally empty shell has one too.", "Energies are from the Fermi level, and states are counted down to −17 eV. A shell may have gaps between its marks, so its centre is a mean and needn't be a level. Weight in a distant band can pull a mark far out, and the centre too.", "Densities of states are of both spins, and are converged to about 5%, except beside narrow peaks and in dips. Those at the Fermi level are averaged over about 0.1 eV, so beside a steep edge they take in its tail.", "The rest of the states lies in shells that aren't named, such as most elements' outer s, or in no orbital, as between the atoms. Most metals' empty p shells aren't projected on, so their neighbours' counts and shares take in part of that weight."], "structure": {"cell": {"a": 8.906, "c": 14.654}, "sites": [["Mo", "3a", 0, 0, 0], ["Ga", "18f", 0.0178, 0.1831, 0.8436], ["Ga", "18f", 0.1056, 0.541, 0.0891], ["Al", "18f", 0.0202, 0.4848, 0.346]], "relaxed_in": "r²SCAN", "starting_structure": "a calculated one from the Alexandria database"}, "values": {"filled_shells": {"Mo 4d": {"electrons_per_atom": 5.7, "centre_eV": -2.54, "lower_mark_eV": -5.6, "upper_mark_eV": -0.8}, "Ga 4s": {"electrons_per_atom": 1.1, "centre_eV": -6.18, "lower_mark_eV": -10.2, "upper_mark_eV": -1.7}, "Ga 4p": {"electrons_per_atom": 2.0, "centre_eV": -4.0, "lower_mark_eV": -8.9, "upper_mark_eV": -0.8}, "Al 3p": {"electrons_per_atom": 2.0, "centre_eV": -4.34, "lower_mark_eV": -9.2, "upper_mark_eV": -1.0}}, "states_at_the_fermi_level_per_eV_per_atom": 0.35, "mean_states_per_eV_per_atom_in_ranges_from_the_fermi_level": {"−1.5 to 0 eV": 0.34, "−0.3 to 0 eV": 0.34, "0 to 0.3 eV": 0.34, "0 to 1.5 eV": 0.38}, "shares_at_the_fermi_level_percent": {"Ga 4p": 49, "Al 3p": 16, "Ga 4s": 15, "Mo 4d": 11, "the rest": 9}, "states_at_the_fermi_level_per_eV_per_atom_of_its_element": {"Mo 4d": 0.73, "Ga 4s": 0.08, "Ga 4p": 0.27, "Al 3p": 0.18}}, "ground_state": {"method": "r²SCAN", "program": "our DFT code", "energy_above_hull_meV_per_atom": 118, "magnetic_order": "none"}, "notes_on_the_results": {"notes": ["Within 1.5 eV of the Fermi level the density of states, per eV and atom and averaged over about 0.1 eV, is highest (0.49) at the lower end of that range. Within 1.5 eV of the Fermi level it is lowest (0.28) at −0.45 eV."]}, "run_times": {"this_property": ["Our DFT code, r²SCAN single point with density of states (19 atoms, 5×5×5 k-mesh, 10×10×10 k-mesh for the density of states): 60 s on 16 vCPUs (Intel Xeon)."]}}